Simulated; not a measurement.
{"material": "amorphous SiO₂/largely crystalline HfO₂ with an oxide layer of 75% Ag and 25% Mg", "family": "dipole layers between amorphous silica and largely crystalline hafnia", "design": {"dopant": "Mg", "codopant": "Ag", "share": 75}, "added_cations_1e14_per_cm2": {"Ag": 5.44, "Mg": 1.81}, "method": "Learned potentials made this structure. NEP89 quenched the two films, and PET-MAD relaxed them, and then, with every mass set to 25 u, melted the middle of the stack at 5000 K, held it at 3200 K for 4.5 ps, cooled it to 1400 K in 9 ps and then to 100 K, and relaxed it. r²SCAN at 500 eV (PAW, Γ point, dipole correction) then relaxed it for up to 12 steps, towards 0.12 eV/Å. Atoms tagged 0 stayed where the potentials put them, and those tagged 2 moved as one body. The undoped stacks' and crystalline oxides' values were calculated beforehand in the DFT code, with the same PAW files. A threshold shift is the vacuum step of a blank, which is the same stack with a layer of HfO₂, less this stack's.", "check_against_measurements": "This method missed its check: for six elements, differences between mean shifts were 0.32 V off, where 0.25 was allowed and predicting no change gives 0.44. That supports a large change's direction, and not its size. The other quantities are unchecked. No measured shift was compared for Ag.", "limits": "There is no silicon channel, gate metal or fixed charge, and the layer was put at the interface by hand. The potentials have no explicit long-range electrostatics. PET-MAD's energies favour large dipoles more than r²SCAN's do, so it probably exaggerates differences between layers. The slab's free faces can set its gap. The melt's height is fixed by an assumed volume for each oxide, which the added thickness mostly repeats.", "note": "This is one small glass. Its step scatters from glass to glass by 0.6 to 1.2 V, depending on the layer, so only the mean of many is a prediction. A state's shares are as the DFT code divides it among the atoms, and another division would give other shares.", "zero_of_the_shifts": "The blank only adds HfO₂ to HfO₂, which should shift nothing, yet its vacuum step lies 0.26 ± 0.05 V from that of the stack with no layer, for an unknown cause. So the zero of these shifts is unsure by about that much, and those from the blank were mostly more negative than the measured ones.", "threshold_shift_of_all_cells_V": {"mean": -0.831, "standard_error": 0.078, "cells": 123, "mean_from_the_stack_with_no_layer": -0.569}, "r2SCAN": {"vacuum_step_hafnia_less_silica_eV": -1.619, "slab_gap_eV": 2.41, "highest_filled_state_shares": {"O": 0.4, "Si": 0.01, "Hf": 0.01, "Mg": 0.01, "Ag": 0.57}, "lowest_empty_state_shares": {"O": 0.45, "Si": 0.03, "Hf": 0.09, "Mg": 0.0, "Ag": 0.43}, "threshold_shift_V": 0.237, "largest_force_left_eV_per_angstrom": 0.089, "dopants": {"Ag": {"effective_coordination_number": 3.4, "oxygen_bond_angstrom": 2.398, "share_of_its_oxygens_on_Si": 0.25, "share_of_its_oxygens_on_Hf": 0.85}, "Mg": {"effective_coordination_number": 4.14, "oxygen_bond_angstrom": 2.045, "share_of_its_oxygens_on_Si": 0.33, "share_of_its_oxygens_on_Hf": 0.67}}, "Si_O_Si_bridges": 43, "oxygens_on_one_Si": 9, "O_O_bonds": 0}, "structure_from_the_learned_potentials": {"cell_angstrom": [10.5, 10.5, 28.0], "elements": "O O O O O O O O Si O Si O O O Si O Si O O Si O Si O O Si Si Si O O O Si O O O Si O Si O O O Si O O O O O O O O Si Si Si Si O Si O O O O Si O O Si O Si O Si O O O Si Si Hf O O Hf Hf O O O O Hf O O O O O Hf O Hf O O O O Hf O O Hf O Hf O Hf O O O O O O Hf O O O O Hf Hf Hf O Hf O O Hf O O O Hf O Hf O O O Hf Hf O O Hf O Hf O O O Hf O Hf O Mg Ag Ag O Ag O O Ag Ag Mg O Ag O", "tags": "0010101011011011001010000001111001010101011010001010001011110011101010112121222212122121111211212112121222112222121121221121221221221121111212111111111111111", "positions_angstrom": [[5.346, 7.885, 5.42], [6.791, 5.822, 5.821], [8.277, 10.055, 10.253], [0.037, 2.566, 6.636], [9.264, 7.633, 10.214], [3.437, 4.273, 8.055], [2.15, 6.564, 13.845], [1.665, 0.792, 5.668], [5.187, 1.955, 10.728], [6.682, 1.596, 10.12], [1.586, 2.216, 6.43], [7.192, 4.79, 9.769], [1.554, 3.11, 9.849], [2.336, 8.826, 7.167], [8.02, 0.958, 9.418], [9.797, 5.09, 9.767], [7.77, 0.373, 6.269], [4.191, 5.452, 5.797], [6.205, 5.838, 11.993], [1.474, 7.513, 7.643], [5.239, 3.525, 11.221], [8.383, 5.905, 6.09], [7.542, 0.557, 7.865], [5.347, 9.317, 7.617], [9.937, 8.491, 5.88], [5.214, 8.133, 8.732], [2.143, 9.734, 5.806], [0.704, 6.253, 11.659], [4.625, 0.941, 11.862], [4.089, 8.349, 9.794], [0.33, 2.267, 10.63], [5.153, 6.782, 7.816], [8.458, 3.424, 7.956], [2.234, 4.273, 12.59], [2.932, 2.97, 8.87], [2.148, 1.883, 13.89], [5.375, 6.476, 6.219], [7.417, 8.206, 11.966], [8.534, 5.994, 7.716], [3.172, 6.45, 11.307], [9.028, 3.075, 6.458], [7.576, 3.563, 12.097], [8.776, 5.957, 12.095], [8.937, 9.77, 5.97], [2.162, 8.915, 11.427], [9.098, 7.178, 5.344], [3.725, 9.862, 5.365], [1.899, 6.135, 6.864], [9.445, 1.764, 9.744], [8.52, 4.809, 8.826], [7.894, 8.498, 10.411], [2.922, 4.879, 6.624], [5.168, 9.394, 5.988], [10.449, 7.977, 7.335], [8.95, 3.29, 12.86], [0.84, 8.941, 5.102], [6.68, 8.091, 9.456], [10.177, 3.257, 11.806], [0.967, 1.0, 11.365], [9.824, 6.26, 10.894], [6.382, 10.398, 5.555], [2.355, 1.893, 7.817], [2.715, 7.812, 10.472], [4.111, 2.116, 9.536], [6.552, 4.445, 11.227], [8.192, 1.866, 5.761], [2.74, 3.346, 13.778], [2.261, 3.598, 5.833], [1.739, 7.33, 9.224], [8.988, 4.465, 5.606], [2.099, 5.909, 12.378], [7.436, 6.7, 12.598], [4.094, 2.54, 22.473], [9.499, 8.972, 17.52], [2.805, 4.294, 22.843], [6.332, 8.158, 15.4], [1.429, 4.292, 21.374], [0.307, 9.543, 21.077], [8.086, 6.036, 20.883], [8.081, 9.538, 20.882], [7.58, 3.845, 16.539], [4.091, 9.54, 22.474], [7.418, 6.692, 14.211], [5.56, 6.042, 21.076], [5.245, 7.791, 22.894], [4.406, 8.02, 15.109], [2.833, 9.541, 20.891], [8.607, 5.583, 15.742], [6.997, 6.624, 16.591], [9.011, 2.493, 15.652], [2.333, 4.278, 18.927], [8.051, 7.789, 22.835], [10.139, 6.844, 15.661], [9.056, 5.993, 17.911], [1.428, 7.794, 21.375], [4.979, 5.791, 18.22], [2.8, 0.791, 22.845], [5.591, 9.551, 18.728], [6.676, 7.875, 19.302], [4.097, 6.04, 22.471], [1.855, 9.411, 16.752], [6.68, 4.292, 21.368], [6.628, 0.772, 19.24], [10.491, 7.793, 22.898], [5.247, 4.291, 22.896], [2.803, 7.794, 22.847], [9.084, 4.243, 14.214], [10.325, 3.656, 16.521], [9.339, 9.54, 22.466], [2.836, 6.044, 20.89], [0.309, 2.543, 21.077], [5.555, 9.543, 21.078], [3.971, 0.334, 18.648], [9.341, 2.542, 22.467], [10.488, 7.342, 17.552], [1.575, 0.622, 15.523], [5.243, 0.792, 22.898], [6.797, 2.552, 18.152], [8.05, 0.794, 22.831], [10.49, 0.792, 22.895], [2.489, 7.961, 15.18], [2.107, 6.677, 16.93], [8.052, 4.294, 22.844], [7.43, 9.577, 14.596], [6.672, 0.793, 21.366], [8.083, 2.55, 20.883], [2.387, 9.57, 18.709], [0.312, 6.044, 21.082], [10.494, 4.29, 22.897], [3.951, 8.237, 18.688], [1.426, 0.792, 21.373], [9.341, 6.04, 22.469], [1.394, 7.746, 19.201], [8.002, 1.36, 16.997], [6.675, 7.792, 21.365], [6.405, 9.374, 16.986], [7.06, 6.085, 18.554], [2.311, 1.916, 16.852], [2.159, 9.704, 14.195], [2.835, 2.539, 20.891], [3.133, 6.24, 18.684], [5.557, 2.543, 21.078], [3.102, 2.317, 18.618], [4.9, 2.724, 17.87], [8.459, 10.078, 16.262], [6.191, 0.1, 13.15], [9.636, 0.1, 12.465], [3.898, 3.86, 14.662], [10.415, 2.677, 18.542], [8.788, 1.882, 13.67], [1.482, 0.859, 19.25], [9.243, 0.012, 19.135], [4.761, 4.725, 16.371], [2.517, 0.109, 12.219], [10.153, 0.724, 15.646], [1.876, 4.386, 16.117], [6.958, 4.212, 19.266]]}, "structure_after_r2SCAN": {"cell_angstrom": [10.5, 10.5, 28.0], "elements": "O O O O O O O O Si O Si O O O Si O Si O O Si O Si O O Si Si Si O O O Si O O O Si O Si O O O Si O O O O O O O O Si Si Si Si O Si O O O O Si O O Si O Si O Si O O O Si Si Hf O O Hf Hf O O O O Hf O O O O O Hf O Hf O O O O Hf O O Hf O Hf O Hf O O O O O O Hf O O O O Hf Hf Hf O Hf O O Hf O O O Hf O Hf O O O Hf Hf O O Hf O Hf O O O Hf O Hf O Mg Ag Ag O Ag O O Ag Ag Mg O Ag O", "tags": "0010101011011011001010000001111001010101011010001010001011110011101010112121222212122121111211212112121222112222121121221121221221221121111212111111111111111", "positions_angstrom": [[5.346, 7.885, 5.42], [6.791, 5.822, 5.821], [8.236, 10.088, 10.239], [0.037, 2.566, 6.636], [9.316, 7.701, 10.178], [3.437, 4.273, 8.055], [2.42, 6.804, 13.78], [1.665, 0.792, 5.668], [5.261, 1.979, 10.674], [6.765, 1.715, 10.067], [1.586, 2.216, 6.43], [7.219, 4.78, 9.804], [1.592, 3.069, 9.875], [2.336, 8.826, 7.167], [8.063, 0.979, 9.39], [9.853, 5.141, 9.697], [7.77, 0.373, 6.269], [4.191, 5.452, 5.797], [6.228, 5.848, 12.043], [1.474, 7.513, 7.643], [5.265, 3.523, 11.269], [8.383, 5.905, 6.09], [7.542, 0.557, 7.865], [5.347, 9.317, 7.617], [9.937, 8.491, 5.88], [5.214, 8.133, 8.732], [2.143, 9.734, 5.806], [0.731, 6.332, 11.71], [4.785, 0.903, 11.776], [4.075, 8.451, 9.744], [0.346, 2.246, 10.638], [5.153, 6.782, 7.816], [8.458, 3.424, 7.956], [2.401, 4.463, 12.618], [2.932, 2.97, 8.87], [2.759, 2.093, 13.717], [5.375, 6.476, 6.219], [7.431, 8.23, 11.914], [8.534, 5.994, 7.716], [3.216, 6.557, 11.225], [9.028, 3.075, 6.458], [7.605, 3.605, 12.169], [8.782, 5.957, 11.934], [8.937, 9.77, 5.97], [2.151, 9.007, 11.363], [9.098, 7.178, 5.344], [3.725, 9.862, 5.365], [1.899, 6.135, 6.864], [9.512, 1.732, 9.704], [8.52, 4.809, 8.826], [7.915, 8.522, 10.365], [2.922, 4.879, 6.624], [5.168, 9.394, 5.988], [10.449, 7.977, 7.335], [9.049, 3.434, 12.829], [0.84, 8.941, 5.102], [6.69, 8.066, 9.44], [10.19, 3.322, 11.705], [0.935, 1.026, 11.492], [9.903, 6.315, 10.821], [6.382, 10.398, 5.555], [2.355, 1.893, 7.817], [2.713, 7.904, 10.418], [4.146, 2.147, 9.522], [6.58, 4.458, 11.271], [8.192, 1.866, 5.761], [3.314, 3.563, 13.556], [2.261, 3.598, 5.833], [1.722, 7.347, 9.223], [8.988, 4.465, 5.606], [2.191, 6.077, 12.359], [7.502, 6.724, 12.527], [4.671, 2.993, 22.268], [10.022, 9.391, 17.39], [3.382, 4.746, 22.638], [6.84, 8.469, 15.203], [2.005, 4.745, 21.169], [0.883, 9.995, 20.872], [8.663, 6.488, 20.678], [8.657, 9.99, 20.677], [7.991, 4.213, 16.427], [4.667, 9.993, 22.269], [7.685, 6.813, 14.122], [6.136, 6.494, 20.871], [5.822, 8.243, 22.69], [4.894, 8.327, 14.886], [3.409, 9.993, 20.686], [9.14, 5.876, 15.618], [7.636, 7.103, 16.48], [9.475, 2.844, 15.568], [2.738, 4.717, 18.79], [8.627, 8.242, 22.63], [10.575, 7.239, 15.534], [9.595, 6.354, 17.851], [2.004, 8.246, 21.17], [5.477, 6.198, 17.934], [3.376, 1.243, 22.64], [6.111, 9.991, 18.506], [7.208, 8.328, 19.096], [4.673, 6.493, 22.266], [2.437, 9.799, 16.566], [7.256, 4.745, 21.164], [7.12, 1.2, 19.052], [11.068, 8.246, 22.694], [5.823, 4.744, 22.691], [3.379, 8.246, 22.642], [9.41, 4.486, 14.057], [10.649, 4.296, 16.317], [9.916, 9.993, 22.261], [3.413, 6.497, 20.685], [0.885, 2.996, 20.872], [6.132, 9.996, 20.874], [4.481, 0.76, 18.347], [9.918, 2.994, 22.262], [10.964, 7.739, 17.414], [2.092, 0.964, 15.355], [5.819, 1.245, 22.693], [7.227, 2.993, 17.978], [8.626, 1.246, 22.626], [11.066, 1.244, 22.69], [2.965, 8.271, 14.997], [2.591, 7.07, 16.758], [8.629, 4.747, 22.639], [8.067, 9.782, 14.361], [7.249, 1.245, 21.161], [8.66, 3.002, 20.678], [2.926, 9.991, 18.52], [0.888, 6.496, 20.877], [11.07, 4.743, 22.692], [4.486, 8.643, 18.534], [2.002, 1.245, 21.168], [9.917, 6.492, 22.264], [1.931, 8.168, 19.007], [8.495, 1.723, 16.905], [7.252, 8.245, 21.16], [6.878, 9.784, 16.733], [7.567, 6.524, 18.391], [2.74, 2.416, 16.601], [2.516, 9.962, 14.022], [3.411, 2.991, 20.687], [3.66, 6.668, 18.48], [6.133, 2.996, 20.873], [3.516, 2.751, 18.385], [5.327, 3.192, 17.711], [8.92, 10.43, 16.121], [6.566, 0.272, 12.986], [9.735, 0.019, 12.721], [4.546, 4.129, 14.298], [10.75, 3.744, 18.513], [8.906, 2.098, 13.751], [2.025, 1.278, 19.048], [9.85, 0.642, 18.907], [5.173, 5.104, 16.066], [2.66, 0.199, 12.102], [10.69, 1.167, 15.53], [2.298, 4.832, 15.849], [7.45, 4.638, 19.085]]}, "run_times": ["melt and quench of 2 cells with the learned potential PET-MAD, 64 runs (157 atoms): 2,581 to 6,597 s each on 4 vCPUs (AMD EPYC, Intel Xeon).", "r²SCAN relaxation, 125 runs (157 atoms): 120 to 1,118 s each on 16 vCPUs (AMD EPYC, Intel Xeon).", "HSE06 single point, 4 runs (157 atoms): 373 to 488 s each on 16 vCPUs (AMD EPYC)."]}